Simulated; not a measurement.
{"material": "amorphous Ti₀.₉Sc₀.₁O₁.₉₅ on GaN", "family": "amorphous insulators on GaN and silicon carbide", "design": {"channel": "GaN", "host": "Ti", "guest": "Sc", "share": 0.1, "nitrogen": 0}, "what": "one periodic stack of amorphous Ti₀.₉Sc₀.₁O₁.₉₅ and GaN(0001), with two interfaces", "formula": "Ga120Sc4Ti34H18N120O83", "method": "Quenched from the melt with the learned potential PET-MAD, and partly relaxed in r²SCAN with the channel's inner planes held. The barriers use this stack's line-up, HSE06 edges for the channel, and dielectric-dependent PBE0 edges for the vibrating glass. The channel is two mirrored halves, whose backs are capped with hydrogen and face each other across a gap.", "check_against_measurements": {"summary": "Barriers for holes were compared with 18 photoemission values from three groups, mostly of simple oxides on GaN. A change of insulator within one group's values was 0.63 eV off, against 1.03 eV for predicting no change, but among the metal oxides alone it was hardly better than predicting no change. Barriers for electrons failed the same check (1.6 eV off, no better than no change), and oxynitrides, the interface's own dipole and the other properties are unchecked.", "properties": {"barrier for holes": {"bar": "missed, with an error in a change of 0.63 eV, where 0.5 was allowed and predicting no change gives 1.03", "least_change_taken_as_resolved": "0.65 eV"}}, "failed": {"barrier for electrons": "an error in a change of 1.63 eV, against a bar of 0.50 and 1.60 for predicting no change"}}, "known_limit": "Against 12 measured cases on GaN and SiC, ten of this method's conduction edges were within about 0.8 eV, as often high as low. MgO's was about 3 eV too low, and that of an oxide of Al and Ti 1.5 eV too high. So a change in the barrier for electrons between insulators was no better than predicting none.", "caveats": ["By our own rule, a cell is partly crystallised if its cations' strongest Bragg peak is over half a perfect crystal's. Glassy ones have 0.15 to 0.4 of it, and some lie between.", "The hybrid's gaps of these glasses can miss those of real films by about 2 eV either way. Silica's is 9.9 eV against a measured 8.9 (Afanas'ev and Stesmans, 2000), and MgO's barriers on GaN are 2.3 eV for holes and 0.1 for electrons, against a measured 1.2 and 2.8 (Supardan and colleagues, 2019)."], "against_photoemission": "This very pair wasn't compared. In the check's TiO₂ on GaN, the insulator's conduction edge over the channel's valence edge is 0.53 eV above one group's measured value, and the barrier for holes is 0.34 eV above one group's measured value. This design may miss by another amount.", "quench_ps": 13.8, "partly_crystallised": false, "strongest_bragg_peak_of_the_cations": 0.384, "barriers_ev": {"electrons": 0.236, "holes": 1.378}, "r2scan_gap_at_one_k_point_ev": 1.819, "largest_force_left_ev_angstrom": 0.078, "structure_from_learned_potential": {"lattice_angstrom": [[9.567, 5.524, 0.0], [-9.567, 5.524, 0.0], [0.0, 0.0, 45.588]], "sites_fractional": [["Ga", 0.9989, 0.4991, 0.6143], ["Ga", 0.1615, 0.8318, 0.6156], ["Ga", 0.991, 0.9979, 0.6157], ["Ga", 0.164, 0.334, 0.6174], ["Ga", 0.3324, 0.6701, 0.6134], ["Ga", 0.3313, 0.1674, 0.6151], ["Ga", 0.4981, 0.5033, 0.617], ["Ga", 0.6598, 0.8351, 0.6141], ["Ga", 0.4967, 0.0018, 0.6127], ["Ga", 0.665, 0.334, 0.6131], ["Ga", 0.8301, 0.6671, 0.6145], ["Ga", 0.8278, 0.1641, 0.6168], ["N", 0.1648, 0.6679, 0.6001], ["N", 0.3276, 0.999, 0.6012], ["N", 0.1615, 0.1655, 0.6028], ["N", 0.3302, 0.5001, 0.6022], ["N", 0.4961, 0.8351, 0.5995], ["N", 0.4975, 0.3366, 0.6015], ["N", 0.6628, 0.6691, 0.6011], ["N", 0.8279, 0.0005, 0.6006], ["N", 0.6649, 0.1661, 0.6002], ["N", 0.8335, 0.5015, 0.6008], ["N", 0.997, 0.8349, 0.6017], ["N", 0.9961, 0.3289, 0.6022], ["Ga", 0.1666, 0.6672, 0.5581], ["Ga", 0.3321, 0.9995, 0.5584], ["Ga", 0.1656, 0.1665, 0.5593], ["Ga", 0.333, 0.4996, 0.559], ["Ga", 0.4998, 0.8334, 0.5575], ["Ga", 0.4995, 0.3342, 0.5587], ["Ga", 0.6658, 0.6668, 0.5586], ["Ga", 0.8327, 0.0004, 0.5584], ["Ga", 0.6673, 0.1664, 0.558], ["Ga", 0.834, 0.5005, 0.5582], ["Ga", 0.9998, 0.8338, 0.5587], ["Ga", 0.9995, 0.3321, 0.5591], ["N", 0.0, 0.5, 0.5444], ["N", 0.1667, 0.8333, 0.5444], ["N", 0.0, 0.0, 0.5444], ["N", 0.1667, 0.3333, 0.5444], ["N", 0.3333, 0.6667, 0.5444], ["N", 0.3333, 0.1667, 0.5444], ["N", 0.5, 0.5, 0.5444], ["N", 0.6667, 0.8333, 0.5444], ["N", 0.5, 0.0, 0.5444], ["N", 0.6667, 0.3333, 0.5444], ["N", 0.8333, 0.6667, 0.5444], ["N", 0.8333, 0.1667, 0.5444], ["Ga", 0.0, 0.5, 0.5015], ["Ga", 0.1667, 0.8333, 0.5015], ["Ga", 0.0, 0.0, 0.5015], ["Ga", 0.1667, 0.3333, 0.5015], ["Ga", 0.3333, 0.6667, 0.5015], ["Ga", 0.3333, 0.1667, 0.5015], ["Ga", 0.5, 0.5, 0.5015], ["Ga", 0.6667, 0.8333, 0.5015], ["Ga", 0.5, 0.0, 0.5015], ["Ga", 0.6667, 0.3333, 0.5015], ["Ga", 0.8333, 0.6667, 0.5015], ["Ga", 0.8333, 0.1667, 0.5015], ["N", 0.1667, 0.6667, 0.4875], ["N", 0.3333, 1.0, 0.4875], ["N", 0.1667, 0.1667, 0.4875], ["N", 0.3333, 0.5, 0.4875], ["N", 0.5, 0.8333, 0.4875], ["N", 0.5, 0.3333, 0.4875], ["N", 0.6667, 0.6667, 0.4875], ["N", 0.8333, 1.0, 0.4875], ["N", 0.6667, 0.1667, 0.4875], ["N", 0.8333, 0.5, 0.4875], ["N", 0.0, 0.8333, 0.4875], ["N", 1.0, 0.3333, 0.4875], ["Ga", 0.1667, 0.6667, 0.4445], ["Ga", 0.3333, 1.0, 0.4445], ["Ga", 0.1667, 0.1667, 0.4445], ["Ga", 0.3333, 0.5, 0.4445], ["Ga", 0.5, 0.8333, 0.4445], ["Ga", 0.5, 0.3333, 0.4445], ["Ga", 0.6667, 0.6667, 0.4445], ["Ga", 0.8333, 1.0, 0.4445], ["Ga", 0.6667, 0.1667, 0.4445], ["Ga", 0.8333, 0.5, 0.4445], ["Ga", 0.0, 0.8333, 0.4445], ["Ga", 1.0, 0.3333, 0.4445], ["N", 0.0, 0.5, 0.4305], ["N", 0.1667, 0.8333, 0.4305], ["N", 0.0, 0.0, 0.4305], ["N", 0.1667, 0.3333, 0.4305], ["N", 0.3333, 0.6667, 0.4305], ["N", 0.3333, 0.1667, 0.4305], ["N", 0.5, 0.5, 0.4305], ["N", 0.6667, 0.8333, 0.4305], ["N", 0.5, 0.0, 0.4305], ["N", 0.6667, 0.3333, 0.4305], ["N", 0.8333, 0.6667, 0.4305], ["N", 0.8333, 0.1667, 0.4305], ["Ga", 0.0, 0.5, 0.3876], ["Ga", 0.1667, 0.8333, 0.3876], ["Ga", 0.0, 0.0, 0.3876], ["Ga", 0.1667, 0.3333, 0.3876], ["Ga", 0.3333, 0.6667, 0.3876], ["Ga", 0.3333, 0.1667, 0.3876], ["Ga", 0.5, 0.5, 0.3876], ["Ga", 0.6667, 0.8333, 0.3876], ["Ga", 0.5, 0.0, 0.3876], ["Ga", 0.6667, 0.3333, 0.3876], ["Ga", 0.8333, 0.6667, 0.3876], ["Ga", 0.8333, 0.1667, 0.3876], ["N", 0.1667, 0.6667, 0.3735], ["N", 0.3333, 1.0, 0.3735], ["N", 0.1667, 0.1667, 0.3735], ["N", 0.3333, 0.5, 0.3735], ["N", 0.5, 0.8333, 0.3735], ["N", 0.5, 0.3333, 0.3735], ["N", 0.6667, 0.6667, 0.3735], ["N", 0.8333, 1.0, 0.3735], ["N", 0.6667, 0.1667, 0.3735], ["N", 0.8333, 0.5, 0.3735], ["N", 0.0, 0.8333, 0.3735], ["N", 1.0, 0.3333, 0.3735], ["H", 0.3333, 1.0, 0.3512], ["H", 0.1667, 0.1667, 0.3512], ["H", 0.3333, 0.5, 0.3512], ["H", 0.5, 0.8333, 0.3512], ["H", 0.6667, 0.6667, 0.3512], ["H", 0.6667, 0.1667, 0.3512], ["H", 0.8333, 0.5, 0.3512], ["H", 0.0, 0.8333, 0.3512], ["H", 1.0, 0.3333, 0.3512], ["Ga", 0.9991, 0.5045, 0.9999], ["Ga", 0.1652, 0.8374, 0.9992], ["Ga", 0.9988, 0.0005, 0.9992], ["Ga", 0.165, 0.3347, 0.9999], ["Ga", 0.3315, 0.6699, 0.0007], ["Ga", 0.3308, 0.1692, 0.999], ["Ga", 0.4997, 0.502, 0.0005], ["Ga", 0.6639, 0.832, 0.0015], ["Ga", 0.4994, 0.0059, 0.9991], ["Ga", 0.6651, 0.3354, 0.9992], ["Ga", 0.8338, 0.6669, 0.0], ["Ga", 0.8335, 0.1679, 0.0038], ["N", 0.1665, 0.672, 0.0141], ["N", 0.3311, 0.0031, 0.0135], ["N", 0.165, 0.1684, 0.014], ["N", 0.3324, 0.5017, 0.014], ["N", 0.4978, 0.8387, 0.014], ["N", 0.4971, 0.3338, 0.0139], ["N", 0.6665, 0.6651, 0.0147], ["N", 0.8317, 0.9968, 0.0149], ["N", 0.6661, 0.17, 0.0142], ["N", 0.8312, 0.4986, 0.0143], ["N", 0.9985, 0.8351, 0.014], ["N", 0.0023, 0.3398, 0.0147], ["Ga", 0.1666, 0.6677, 0.0568], ["Ga", 0.3329, 0.0003, 0.0564], ["Ga", 0.1667, 0.1668, 0.0566], ["Ga", 0.3333, 0.5, 0.0568], ["Ga", 0.4996, 0.8345, 0.0568], ["Ga", 0.4995, 0.3331, 0.0566], ["Ga", 0.667, 0.6661, 0.0571], ["Ga", 0.8337, 0.9988, 0.0573], ["Ga", 0.6659, 0.1672, 0.057], ["Ga", 0.833, 0.4994, 0.0568], ["Ga", 0.9999, 0.8337, 0.0566], ["Ga", 0.0014, 0.3353, 0.0572], ["N", 0.0, 0.5, 0.071], ["N", 0.1667, 0.8333, 0.071], ["N", 0.0, 0.0, 0.071], ["N", 0.1667, 0.3333, 0.071], ["N", 0.3333, 0.6667, 0.071], ["N", 0.3333, 0.1667, 0.071], ["N", 0.5, 0.5, 0.071], ["N", 0.6667, 0.8333, 0.071], ["N", 0.5, 0.0, 0.071], ["N", 0.6667, 0.3333, 0.071], ["N", 0.8333, 0.6667, 0.071], ["N", 0.8333, 0.1667, 0.071], ["Ga", 0.0, 0.5, 0.1139], ["Ga", 0.1667, 0.8333, 0.1139], ["Ga", 0.0, 0.0, 0.1139], ["Ga", 0.1667, 0.3333, 0.1139], ["Ga", 0.3333, 0.6667, 0.1139], ["Ga", 0.3333, 0.1667, 0.1139], ["Ga", 0.5, 0.5, 0.1139], ["Ga", 0.6667, 0.8333, 0.1139], ["Ga", 0.5, 0.0, 0.1139], ["Ga", 0.6667, 0.3333, 0.1139], ["Ga", 0.8333, 0.6667, 0.1139], ["Ga", 0.8333, 0.1667, 0.1139], ["N", 0.1667, 0.6667, 0.128], ["N", 0.3333, 1.0, 0.128], ["N", 0.1667, 0.1667, 0.128], ["N", 0.3333, 0.5, 0.128], ["N", 0.5, 0.8333, 0.128], ["N", 0.5, 0.3333, 0.128], ["N", 0.6667, 0.6667, 0.128], ["N", 0.8333, 1.0, 0.128], ["N", 0.6667, 0.1667, 0.128], ["N", 0.8333, 0.5, 0.128], ["N", 0.0, 0.8333, 0.128], ["N", 1.0, 0.3333, 0.128], ["Ga", 0.1667, 0.6667, 0.1709], ["Ga", 0.3333, 1.0, 0.1709], ["Ga", 0.1667, 0.1667, 0.1709], ["Ga", 0.3333, 0.5, 0.1709], ["Ga", 0.5, 0.8333, 0.1709], ["Ga", 0.5, 0.3333, 0.1709], ["Ga", 0.6667, 0.6667, 0.1709], ["Ga", 0.8333, 1.0, 0.1709], ["Ga", 0.6667, 0.1667, 0.1709], ["Ga", 0.8333, 0.5, 0.1709], ["Ga", 0.0, 0.8333, 0.1709], ["Ga", 1.0, 0.3333, 0.1709], ["N", 0.0, 0.5, 0.185], ["N", 0.1667, 0.8333, 0.185], ["N", 0.0, 0.0, 0.185], ["N", 0.1667, 0.3333, 0.185], ["N", 0.3333, 0.6667, 0.185], ["N", 0.3333, 0.1667, 0.185], ["N", 0.5, 0.5, 0.185], ["N", 0.6667, 0.8333, 0.185], ["N", 0.5, 0.0, 0.185], ["N", 0.6667, 0.3333, 0.185], ["N", 0.8333, 0.6667, 0.185], ["N", 0.8333, 0.1667, 0.185], ["Ga", 0.0, 0.5, 0.2279], ["Ga", 0.1667, 0.8333, 0.2279], ["Ga", 0.0, 0.0, 0.2279], ["Ga", 0.1667, 0.3333, 0.2279], ["Ga", 0.3333, 0.6667, 0.2279], ["Ga", 0.3333, 0.1667, 0.2279], ["Ga", 0.5, 0.5, 0.2279], ["Ga", 0.6667, 0.8333, 0.2279], ["Ga", 0.5, 0.0, 0.2279], ["Ga", 0.6667, 0.3333, 0.2279], ["Ga", 0.8333, 0.6667, 0.2279], ["Ga", 0.8333, 0.1667, 0.2279], ["N", 0.1667, 0.6667, 0.2419], ["N", 0.3333, 1.0, 0.2419], ["N", 0.1667, 0.1667, 0.2419], ["N", 0.3333, 0.5, 0.2419], ["N", 0.5, 0.8333, 0.2419], ["N", 0.5, 0.3333, 0.2419], ["N", 0.6667, 0.6667, 0.2419], ["N", 0.8333, 1.0, 0.2419], ["N", 0.6667, 0.1667, 0.2419], ["N", 0.8333, 0.5, 0.2419], ["N", 0.0, 0.8333, 0.2419], ["N", 1.0, 0.3333, 0.2419], ["H", 0.3333, 1.0, 0.2643], ["H", 0.1667, 0.1667, 0.2643], ["H", 0.3333, 0.5, 0.2643], ["H", 0.5, 0.8333, 0.2643], ["H", 0.6667, 0.6667, 0.2643], ["H", 0.6667, 0.1667, 0.2643], ["H", 0.8333, 0.5, 0.2643], ["H", 0.0, 0.8333, 0.2643], ["H", 1.0, 0.3333, 0.2643], ["O", 0.2808, 0.3202, 0.8163], ["O", 0.164, 0.3292, 0.9583], ["O", 0.086, 0.4848, 0.7517], ["Ti", 0.7968, 0.9687, 0.6769], ["Sc", 0.3664, 0.061, 0.864], ["Ti", 0.1694, 0.0019, 0.9323], ["O", 0.707, 0.7768, 0.6984], ["O", 0.1518, 0.305, 0.8706], ["Ti", 0.079, 0.0873, 0.7316], ["O", 0.0456, 0.5118, 0.6531], ["O", 0.0723, 0.634, 0.7087], ["O", 0.5227, 0.8099, 0.9122], ["Ti", 0.6976, 0.2648, 0.7708], ["Ti", 0.3496, 0.3547, 0.9333], ["O", 0.3118, 0.6327, 0.7732], ["O", 0.1863, 0.0699, 0.852], ["O", 0.1993, 0.0348, 0.7092], ["Ti", 0.6399, 0.9977, 0.7426], ["O", 0.4787, 0.2341, 0.8409], ["O", 0.8419, 0.6496, 0.9604], ["O", 0.6859, 0.4996, 0.7072], ["O", 0.6562, 0.2153, 0.9094], ["O", 0.3346, 0.498, 0.9167], ["O", 0.4599, 0.5134, 0.8575], ["Ti", 0.6094, 0.6429, 0.8385], ["O", 0.9972, 0.1283, 0.8312], ["O", 0.1421, 0.1458, 0.9118], ["Sc", 0.1485, 0.4981, 0.9322], ["Ti", 0.2573, 0.6773, 0.7349], ["Ti", 0.0106, 0.2969, 0.756], ["O", 0.3125, 0.8279, 0.7014], ["O", 0.8041, 0.1392, 0.6579], ["O", 0.7193, 0.0435, 0.8161], ["Ti", 0.8584, 0.7458, 0.8881], ["O", 0.7061, 0.7165, 0.9096], ["O", 0.6234, 0.7889, 0.963], ["Ti", 0.5102, 0.1804, 0.9352], ["Ti", 0.3743, 0.1789, 0.6924], ["Ti", 0.6924, 0.2119, 0.6797], ["O", 0.2746, 0.5682, 0.7059], ["O", 0.8574, 0.591, 0.9072], ["O", 0.1522, 0.8527, 0.9585], ["Ti", 0.4807, 0.6768, 0.9401], ["O", 0.8322, 0.6898, 0.774], ["Sc", 0.6855, 0.5202, 0.9346], ["O", 0.0308, 0.9109, 0.749], ["O", 0.6729, 0.0265, 0.8742], ["O", 0.9083, 0.0078, 0.7157], ["O", 0.0448, 0.8516, 0.9095], ["O", 0.9208, 0.7257, 0.713], ["O", 0.1844, 0.343, 0.6579], ["O", 0.1311, 0.6478, 0.9116], ["O", 0.3603, 0.3292, 0.7053], ["Ti", 0.1664, 0.6653, 0.6718], ["O", 0.8721, 0.2742, 0.8598], ["O", 0.5562, 0.3206, 0.774], ["O", 0.9005, 0.9321, 0.8776], ["Ti", 0.2446, 0.3929, 0.6939], ["O", 0.83, 0.0569, 0.9145], ["O", 0.3401, 0.0562, 0.9092], ["O", 0.067, 0.1527, 0.7694], ["O", 0.821, 0.1982, 0.7505], ["Ti", 0.8734, 0.2102, 0.8246], ["Ti", 0.8543, 0.5151, 0.7162], ["O", 0.0216, 0.3413, 0.7969], ["Ti", 0.0667, 0.105, 0.8715], ["Ti", 0.5174, 0.7214, 0.7704], ["Ti", 0.0214, 0.6798, 0.9338], ["Ti", 0.6684, 0.6109, 0.679], ["O", 0.1678, 0.7887, 0.7526], ["O", 0.6192, 0.7939, 0.8596], ["O", 0.4956, 0.0063, 0.654], ["O", 0.2959, 0.1279, 0.7933], ["O", 0.8694, 0.1644, 0.9655], ["O", 0.3276, 0.1795, 0.9575], ["Ti", 0.437, 0.2901, 0.8089], ["Ti", 0.4756, 0.8721, 0.677], ["O", 0.3265, 0.6539, 0.96], ["O", 0.8035, 0.6504, 0.6539], ["O", 0.6404, 0.3434, 0.959], ["O", 0.7688, 0.2918, 0.805], ["O", 0.6777, 0.3128, 0.6522], ["Ti", 0.0241, 0.7786, 0.7826], ["O", 0.4881, 0.3495, 0.9148], ["O", 0.6324, 0.8564, 0.6542], ["O", 0.7993, 0.4572, 0.7541], ["O", 0.5639, 0.0775, 0.7632], ["O", 0.3465, 0.7131, 0.6538], ["O", 0.5092, 0.5262, 0.6573], ["O", 0.1019, 0.2742, 0.7205], ["O", 0.5817, 0.511, 0.806], ["Ti", 0.9885, 0.1657, 0.9406], ["O", 0.9297, 0.9764, 0.6546], ["O", 0.5321, 0.1783, 0.7014], ["O", 0.2225, 0.5469, 0.8302], ["O", 0.4944, 0.504, 0.9585], ["O", 0.979, 0.3148, 0.9164], ["Ti", 0.661, 0.5197, 0.7706], ["O", 0.3408, 0.1646, 0.6549], ["Ti", 0.2754, 0.4284, 0.8467], ["Ti", 0.1104, 0.8319, 0.7181], ["Ti", 0.1299, 0.1052, 0.8076], ["O", 0.8326, 0.3564, 0.7005], ["O", 0.4278, 0.9406, 0.8439], ["Ti", 0.8048, 0.203, 0.8971], ["O", 0.7006, 0.8875, 0.7604], ["O", 0.0247, 0.0242, 0.9586], ["O", 0.0433, 0.9105, 0.8068], ["O", 0.465, 0.8133, 0.741], ["O", 0.5818, 0.6123, 0.752], ["O", 0.5011, 0.0533, 0.9601], ["O", 0.7731, 0.6665, 0.8525], ["Sc", 0.8093, 0.8064, 0.737], ["Ti", 0.1397, 0.5434, 0.7961], ["O", 0.6451, 0.0058, 0.7011], ["Ti", 0.694, 0.8867, 0.8962], ["Ti", 0.5805, 0.9252, 0.8404], ["O", 0.1398, 0.7986, 0.6558], ["O", 0.0562, 0.6476, 0.8007], ["O", 0.5485, 0.7473, 0.8091], ["O", 0.0227, 0.5378, 0.96]]}, "structure_after_r2scan": {"lattice_angstrom": [[9.567, 5.524, 0.0], [-9.567, 5.524, 0.0], [0.0, 0.0, 45.588]], "sites_fractional": [["Ga", 0.0017, 0.4981, 0.6145], ["Ga", 0.1649, 0.8314, 0.6157], ["Ga", 0.9953, 0.9971, 0.6155], ["Ga", 0.1686, 0.3337, 0.6176], ["Ga", 0.3363, 0.669, 0.6131], ["Ga", 0.3352, 0.1664, 0.6153], ["Ga", 0.5017, 0.5019, 0.6173], ["Ga", 0.6639, 0.8339, 0.6142], ["Ga", 0.4999, 0.001, 0.6131], ["Ga", 0.6686, 0.3321, 0.614], ["Ga", 0.833, 0.6654, 0.6143], ["Ga", 0.8315, 0.1622, 0.6168], ["N", 0.168, 0.6673, 0.6003], ["N", 0.3311, 0.998, 0.6012], ["N", 0.1656, 0.165, 0.6029], ["N", 0.3343, 0.4995, 0.6022], ["N", 0.5003, 0.8351, 0.5997], ["N", 0.5016, 0.3356, 0.6019], ["N", 0.6657, 0.6676, 0.6013], ["N", 0.8314, 0.9989, 0.6007], ["N", 0.6683, 0.1649, 0.6005], ["N", 0.836, 0.4997, 0.6009], ["N", 0.0003, 0.8335, 0.6017], ["N", 0.9999, 0.3282, 0.6025], ["Ga", 0.1668, 0.6671, 0.5581], ["Ga", 0.3326, 0.9994, 0.5584], ["Ga", 0.1662, 0.1666, 0.5593], ["Ga", 0.3335, 0.4994, 0.559], ["Ga", 0.5003, 0.8337, 0.5576], ["Ga", 0.5003, 0.3342, 0.5589], ["Ga", 0.666, 0.6666, 0.5586], ["Ga", 0.833, 0.0003, 0.5584], ["Ga", 0.6676, 0.1664, 0.5581], ["Ga", 0.834, 0.5001, 0.5583], ["Ga", 0.0003, 0.8336, 0.5587], ["Ga", 1.0, 0.332, 0.5592], ["N", 0.0, 0.5, 0.5444], ["N", 0.1667, 0.8333, 0.5444], ["N", 0.0, 0.0, 0.5444], ["N", 0.1667, 0.3333, 0.5444], ["N", 0.3333, 0.6667, 0.5444], ["N", 0.3333, 0.1667, 0.5444], ["N", 0.5, 0.5, 0.5444], ["N", 0.6667, 0.8333, 0.5444], ["N", 0.5, 0.0, 0.5444], ["N", 0.6667, 0.3333, 0.5444], ["N", 0.8333, 0.6667, 0.5444], ["N", 0.8333, 0.1667, 0.5444], ["Ga", 0.0, 0.5, 0.5015], ["Ga", 0.1667, 0.8333, 0.5015], ["Ga", 0.0, 0.0, 0.5015], ["Ga", 0.1667, 0.3333, 0.5015], ["Ga", 0.3333, 0.6667, 0.5015], ["Ga", 0.3333, 0.1667, 0.5015], ["Ga", 0.5, 0.5, 0.5015], ["Ga", 0.6667, 0.8333, 0.5015], ["Ga", 0.5, 0.0, 0.5015], ["Ga", 0.6667, 0.3333, 0.5015], ["Ga", 0.8333, 0.6667, 0.5015], ["Ga", 0.8333, 0.1667, 0.5015], ["N", 0.1667, 0.6667, 0.4875], ["N", 0.3333, 1.0, 0.4875], ["N", 0.1667, 0.1667, 0.4875], ["N", 0.3333, 0.5, 0.4875], ["N", 0.5, 0.8333, 0.4875], ["N", 0.5, 0.3333, 0.4875], ["N", 0.6667, 0.6667, 0.4875], ["N", 0.8333, 1.0, 0.4875], ["N", 0.6667, 0.1667, 0.4875], ["N", 0.8333, 0.5, 0.4875], ["N", 0.0, 0.8333, 0.4875], ["N", 1.0, 0.3333, 0.4875], ["Ga", 0.1667, 0.6667, 0.4445], ["Ga", 0.3333, 1.0, 0.4445], ["Ga", 0.1667, 0.1667, 0.4445], ["Ga", 0.3333, 0.5, 0.4445], ["Ga", 0.5, 0.8333, 0.4445], ["Ga", 0.5, 0.3333, 0.4445], ["Ga", 0.6667, 0.6667, 0.4445], ["Ga", 0.8333, 1.0, 0.4445], ["Ga", 0.6667, 0.1667, 0.4445], ["Ga", 0.8333, 0.5, 0.4445], ["Ga", 0.0, 0.8333, 0.4445], ["Ga", 1.0, 0.3333, 0.4445], ["N", 0.0, 0.5, 0.4305], ["N", 0.1667, 0.8333, 0.4305], ["N", 0.0, 0.0, 0.4305], ["N", 0.1667, 0.3333, 0.4305], ["N", 0.3333, 0.6667, 0.4305], ["N", 0.3333, 0.1667, 0.4305], ["N", 0.5, 0.5, 0.4305], ["N", 0.6667, 0.8333, 0.4305], ["N", 0.5, 0.0, 0.4305], ["N", 0.6667, 0.3333, 0.4305], ["N", 0.8333, 0.6667, 0.4305], ["N", 0.8333, 0.1667, 0.4305], ["Ga", 0.0, 0.5, 0.3876], ["Ga", 0.1667, 0.8333, 0.3876], ["Ga", 0.0, 0.0, 0.3876], ["Ga", 0.1667, 0.3333, 0.3876], ["Ga", 0.3333, 0.6667, 0.3876], ["Ga", 0.3333, 0.1667, 0.3876], ["Ga", 0.5, 0.5, 0.3876], ["Ga", 0.6667, 0.8333, 0.3876], ["Ga", 0.5, 0.0, 0.3876], ["Ga", 0.6667, 0.3333, 0.3876], ["Ga", 0.8333, 0.6667, 0.3876], ["Ga", 0.8333, 0.1667, 0.3876], ["N", 0.1667, 0.6667, 0.3735], ["N", 0.3333, 1.0, 0.3735], ["N", 0.1667, 0.1667, 0.3735], ["N", 0.3333, 0.5, 0.3735], ["N", 0.5, 0.8333, 0.3735], ["N", 0.5, 0.3333, 0.3735], ["N", 0.6667, 0.6667, 0.3735], ["N", 0.8333, 1.0, 0.3735], ["N", 0.6667, 0.1667, 0.3735], ["N", 0.8333, 0.5, 0.3735], ["N", 0.0, 0.8333, 0.3735], ["N", 1.0, 0.3333, 0.3735], ["H", 0.3333, 1.0, 0.3512], ["H", 0.1667, 0.1667, 0.3512], ["H", 0.3333, 0.5, 0.3512], ["H", 0.5, 0.8333, 0.3512], ["H", 0.6667, 0.6667, 0.3512], ["H", 0.6667, 0.1667, 0.3512], ["H", 0.8333, 0.5, 0.3512], ["H", 0.0, 0.8333, 0.3512], ["H", 1.0, 0.3333, 0.3512], ["Ga", 1.0, 0.5026, 0.0001], ["Ga", 0.1671, 0.8361, 0.9999], ["Ga", 0.0006, 0.9992, 0.9994], ["Ga", 0.1665, 0.3331, 0.9999], ["Ga", 0.3317, 0.6676, 0.0011], ["Ga", 0.3325, 0.1681, 0.9992], ["Ga", 0.5008, 0.5005, 0.9999], ["Ga", 0.6639, 0.83, 0.0011], ["Ga", 0.5011, 0.005, 0.9995], ["Ga", 0.6668, 0.3351, 0.9994], ["Ga", 0.8349, 0.6658, 0.0001], ["Ga", 0.8357, 0.1672, 0.0041], ["N", 0.1671, 0.6704, 0.0142], ["N", 0.3332, 0.0024, 0.0137], ["N", 0.1664, 0.167, 0.014], ["N", 0.3339, 0.5002, 0.014], ["N", 0.4982, 0.837, 0.0139], ["N", 0.4988, 0.3332, 0.0138], ["N", 0.6673, 0.6641, 0.0145], ["N", 0.8324, 0.9948, 0.0147], ["N", 0.6684, 0.1696, 0.0142], ["N", 0.8328, 0.4979, 0.0144], ["N", 0.0001, 0.8339, 0.014], ["N", 0.0045, 0.3389, 0.0148], ["Ga", 0.1666, 0.6674, 0.0569], ["Ga", 0.3331, 0.0004, 0.0565], ["Ga", 0.1668, 0.1667, 0.0566], ["Ga", 0.3335, 0.4996, 0.0568], ["Ga", 0.4997, 0.8343, 0.0568], ["Ga", 0.4997, 0.3333, 0.0566], ["Ga", 0.6669, 0.6658, 0.0569], ["Ga", 0.8336, 0.9983, 0.0572], ["Ga", 0.6662, 0.1674, 0.057], ["Ga", 0.8331, 0.4994, 0.0568], ["Ga", 0.9999, 0.8335, 0.0567], ["Ga", 0.0018, 0.3353, 0.0572], ["N", 0.0, 0.5, 0.071], ["N", 0.1667, 0.8333, 0.071], ["N", 0.0, 0.0, 0.071], ["N", 0.1667, 0.3333, 0.071], ["N", 0.3333, 0.6667, 0.071], ["N", 0.3333, 0.1667, 0.071], ["N", 0.5, 0.5, 0.071], ["N", 0.6667, 0.8333, 0.071], ["N", 0.5, 0.0, 0.071], ["N", 0.6667, 0.3333, 0.071], ["N", 0.8333, 0.6667, 0.071], ["N", 0.8333, 0.1667, 0.071], ["Ga", 0.0, 0.5, 0.1139], ["Ga", 0.1667, 0.8333, 0.1139], ["Ga", 0.0, 0.0, 0.1139], ["Ga", 0.1667, 0.3333, 0.1139], ["Ga", 0.3333, 0.6667, 0.1139], ["Ga", 0.3333, 0.1667, 0.1139], ["Ga", 0.5, 0.5, 0.1139], ["Ga", 0.6667, 0.8333, 0.1139], ["Ga", 0.5, 0.0, 0.1139], ["Ga", 0.6667, 0.3333, 0.1139], ["Ga", 0.8333, 0.6667, 0.1139], ["Ga", 0.8333, 0.1667, 0.1139], ["N", 0.1667, 0.6667, 0.128], ["N", 0.3333, 1.0, 0.128], ["N", 0.1667, 0.1667, 0.128], ["N", 0.3333, 0.5, 0.128], ["N", 0.5, 0.8333, 0.128], ["N", 0.5, 0.3333, 0.128], ["N", 0.6667, 0.6667, 0.128], ["N", 0.8333, 1.0, 0.128], ["N", 0.6667, 0.1667, 0.128], ["N", 0.8333, 0.5, 0.128], ["N", 0.0, 0.8333, 0.128], ["N", 1.0, 0.3333, 0.128], ["Ga", 0.1667, 0.6667, 0.1709], ["Ga", 0.3333, 1.0, 0.1709], ["Ga", 0.1667, 0.1667, 0.1709], ["Ga", 0.3333, 0.5, 0.1709], ["Ga", 0.5, 0.8333, 0.1709], ["Ga", 0.5, 0.3333, 0.1709], ["Ga", 0.6667, 0.6667, 0.1709], ["Ga", 0.8333, 1.0, 0.1709], ["Ga", 0.6667, 0.1667, 0.1709], ["Ga", 0.8333, 0.5, 0.1709], ["Ga", 0.0, 0.8333, 0.1709], ["Ga", 1.0, 0.3333, 0.1709], ["N", 0.0, 0.5, 0.185], ["N", 0.1667, 0.8333, 0.185], ["N", 0.0, 0.0, 0.185], ["N", 0.1667, 0.3333, 0.185], ["N", 0.3333, 0.6667, 0.185], ["N", 0.3333, 0.1667, 0.185], ["N", 0.5, 0.5, 0.185], ["N", 0.6667, 0.8333, 0.185], ["N", 0.5, 0.0, 0.185], ["N", 0.6667, 0.3333, 0.185], ["N", 0.8333, 0.6667, 0.185], ["N", 0.8333, 0.1667, 0.185], ["Ga", 0.0, 0.5, 0.2279], ["Ga", 0.1667, 0.8333, 0.2279], ["Ga", 0.0, 0.0, 0.2279], ["Ga", 0.1667, 0.3333, 0.2279], ["Ga", 0.3333, 0.6667, 0.2279], ["Ga", 0.3333, 0.1667, 0.2279], ["Ga", 0.5, 0.5, 0.2279], ["Ga", 0.6667, 0.8333, 0.2279], ["Ga", 0.5, 0.0, 0.2279], ["Ga", 0.6667, 0.3333, 0.2279], ["Ga", 0.8333, 0.6667, 0.2279], ["Ga", 0.8333, 0.1667, 0.2279], ["N", 0.1667, 0.6667, 0.2419], ["N", 0.3333, 1.0, 0.2419], ["N", 0.1667, 0.1667, 0.2419], ["N", 0.3333, 0.5, 0.2419], ["N", 0.5, 0.8333, 0.2419], ["N", 0.5, 0.3333, 0.2419], ["N", 0.6667, 0.6667, 0.2419], ["N", 0.8333, 1.0, 0.2419], ["N", 0.6667, 0.1667, 0.2419], ["N", 0.8333, 0.5, 0.2419], ["N", 0.0, 0.8333, 0.2419], ["N", 1.0, 0.3333, 0.2419], ["H", 0.3333, 1.0, 0.2643], ["H", 0.1667, 0.1667, 0.2643], ["H", 0.3333, 0.5, 0.2643], ["H", 0.5, 0.8333, 0.2643], ["H", 0.6667, 0.6667, 0.2643], ["H", 0.6667, 0.1667, 0.2643], ["H", 0.8333, 0.5, 0.2643], ["H", 0.0, 0.8333, 0.2643], ["H", 1.0, 0.3333, 0.2643], ["O", 0.3067, 0.3145, 0.8164], ["O", 0.1649, 0.3219, 0.9585], ["O", 0.1118, 0.4819, 0.7514], ["Ti", 0.8092, 0.9611, 0.6776], ["Sc", 0.3876, 0.0565, 0.8645], ["Ti", 0.1824, 0.9968, 0.9329], ["O", 0.7257, 0.7716, 0.6986], ["O", 0.1738, 0.3041, 0.8702], ["Ti", 0.0997, 0.0806, 0.731], ["O", 0.0484, 0.511, 0.6533], ["O", 0.0942, 0.6256, 0.7087], ["O", 0.5136, 0.7909, 0.9114], ["Ti", 0.7276, 0.2634, 0.77], ["Ti", 0.3394, 0.3356, 0.9306], ["O", 0.3356, 0.6247, 0.7732], ["O", 0.2116, 0.0673, 0.8528], ["O", 0.2194, 0.0291, 0.7092], ["Ti", 0.6552, 0.9871, 0.7427], ["O", 0.5043, 0.2296, 0.8414], ["O", 0.8426, 0.6468, 0.9606], ["O", 0.7063, 0.4964, 0.7064], ["O", 0.6632, 0.2102, 0.9091], ["O", 0.3324, 0.4875, 0.9168], ["O", 0.4825, 0.509, 0.8583], ["Ti", 0.6291, 0.6415, 0.8388], ["O", 0.0234, 0.1239, 0.8303], ["O", 0.1627, 0.151, 0.9127], ["Sc", 0.1459, 0.4871, 0.9321], ["Ti", 0.2766, 0.6652, 0.7346], ["Ti", 0.0376, 0.2929, 0.7558], ["O", 0.3294, 0.818, 0.7017], ["O", 0.8124, 0.1318, 0.6577], ["O", 0.7387, 0.0357, 0.8169], ["Ti", 0.8721, 0.7502, 0.8886], ["O", 0.7176, 0.7188, 0.9097], ["O", 0.6188, 0.7842, 0.9627], ["Ti", 0.5189, 0.1783, 0.9356], ["Ti", 0.3928, 0.1715, 0.692], ["Ti", 0.7067, 0.2064, 0.6796], ["O", 0.3086, 0.5617, 0.7076], ["O", 0.8615, 0.5902, 0.9077], ["O", 0.1581, 0.8476, 0.959], ["Ti", 0.4742, 0.6629, 0.941], ["O", 0.8572, 0.6881, 0.7748], ["Sc", 0.6863, 0.5187, 0.9345], ["O", 0.0537, 0.907, 0.7492], ["O", 0.6735, 0.0157, 0.8747], ["O", 0.9269, 0.0018, 0.7155], ["O", 0.0538, 0.8484, 0.9104], ["O", 0.9435, 0.72, 0.7135], ["O", 0.1989, 0.3418, 0.6578], ["O", 0.1305, 0.6379, 0.9121], ["O", 0.3853, 0.3242, 0.705], ["Ti", 0.1767, 0.6647, 0.6707], ["O", 0.8867, 0.2562, 0.8594], ["O", 0.586, 0.3192, 0.7747], ["O", 0.9234, 0.94, 0.8784], ["Ti", 0.2692, 0.3876, 0.6934], ["O", 0.8223, 0.0427, 0.9167], ["O", 0.3495, 0.049, 0.9098], ["O", 0.0938, 0.1485, 0.7691], ["O", 0.8495, 0.1948, 0.7508], ["Ti", 0.8954, 0.2006, 0.824], ["Ti", 0.874, 0.5095, 0.7154], ["O", 0.0498, 0.3376, 0.7967], ["Ti", 0.0887, 0.1042, 0.8706], ["Ti", 0.5394, 0.7151, 0.7706], ["Ti", 0.0228, 0.6732, 0.9343], ["Ti", 0.6795, 0.6039, 0.679], ["O", 0.1896, 0.7819, 0.7528], ["O", 0.6316, 0.7884, 0.8601], ["O", 0.506, 0.0005, 0.6544], ["O", 0.3246, 0.1246, 0.7929], ["O", 0.8785, 0.1641, 0.9661], ["O", 0.3329, 0.1723, 0.9578], ["Ti", 0.4646, 0.286, 0.8091], ["Ti", 0.4895, 0.8654, 0.6765], ["O", 0.3217, 0.6428, 0.9605], ["O", 0.8149, 0.6485, 0.6539], ["O", 0.6448, 0.3418, 0.959], ["O", 0.7981, 0.29, 0.8043], ["O", 0.6884, 0.31, 0.6529], ["Ti", 0.0499, 0.7736, 0.7828], ["O", 0.4899, 0.3424, 0.9149], ["O", 0.6415, 0.8472, 0.6549], ["O", 0.8258, 0.4566, 0.7535], ["O", 0.5908, 0.0762, 0.7638], ["O", 0.3543, 0.7058, 0.6537], ["O", 0.5176, 0.5195, 0.6578], ["O", 0.1275, 0.2691, 0.7202], ["O", 0.6046, 0.5067, 0.8069], ["Ti", 0.9905, 0.1558, 0.941], ["O", 0.9413, 0.9729, 0.6547], ["O", 0.5475, 0.1679, 0.7023], ["O", 0.2487, 0.5449, 0.8302], ["O", 0.496, 0.5003, 0.9581], ["O", 0.9836, 0.3006, 0.9154], ["Ti", 0.6875, 0.5179, 0.7717], ["O", 0.354, 0.1585, 0.6547], ["Ti", 0.2996, 0.4247, 0.8464], ["Ti", 0.1336, 0.8265, 0.7186], ["Ti", 0.1582, 0.1028, 0.8066], ["O", 0.8473, 0.3455, 0.7009], ["O", 0.4401, 0.9322, 0.843], ["Ti", 0.8074, 0.1891, 0.8967], ["O", 0.7218, 0.8813, 0.7608], ["O", 0.0294, 0.019, 0.9587], ["O", 0.075, 0.9083, 0.8069], ["O", 0.4849, 0.8097, 0.7419], ["O", 0.6077, 0.6082, 0.7524], ["O", 0.5092, 0.0509, 0.9603], ["O", 0.7947, 0.6719, 0.8525], ["Sc", 0.8315, 0.8009, 0.7373], ["Ti", 0.1637, 0.5381, 0.7961], ["O", 0.6601, 0.9982, 0.7012], ["Ti", 0.6874, 0.8747, 0.898], ["Ti", 0.5929, 0.9165, 0.8399], ["O", 0.1543, 0.8024, 0.6562], ["O", 0.0791, 0.6413, 0.801], ["O", 0.5671, 0.7419, 0.8093], ["O", 0.0204, 0.5286, 0.9601]]}, "definitions": "The barrier for holes is the channel's valence edge less the insulator's, and that for electrons is the insulator's conduction edge less the channel's. By our own rule, the glass's valence edge passes over one filled level for every 20 anions, which in oxides usually puts it 0.2 to 0.7 eV under the highest, and with nitrogen can put it further. Its conduction edge passes over up to as many empty levels that are spread over fewer than ten atoms.", "run_times": ["r²SCAN and HSE06 on the channel's crystal (4 atoms): 11 s on 16 vCPUs (Intel Xeon).", "melt, quench and vibrations of the glass with PET-MAD, 6 runs (106 atoms): 1,578 to 1,669 s each on 4 vCPUs (AMD EPYC).", "r²SCAN relaxation of the glass in the DFT code, 6 runs (106 atoms): 140 to 824 s each on 16 vCPUs (AMD EPYC, Intel Xeon).", "levels of the glass in the DFT code, once with HSE06 and twice with dielectric-dependent PBE0, 6 runs (106 atoms): 296 to 1,146 s each on 16 vCPUs (AMD EPYC, Intel Xeon).", "melt and quench of the insulator on the channel with PET-MAD, 10 runs (289 atoms): 731 to 1,846 s each on 16 vCPUs (AMD EPYC, Intel Xeon).", "r²SCAN relaxation of the stack in the DFT code, 10 runs (379 atoms): 341 to 1,014 s each on 16 vCPUs (AMD EPYC, Intel Xeon)."]}